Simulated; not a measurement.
{"formula": "Tl2CoF6", "space_group": "C2/m", "property": "magnetic ground state among collinear orders", "method": {"name": "r²SCAN+U (U = 2.3 eV on Co)", "program": "dft", "known_error": "On oxides and halides with a U in our tests, it told rightly whether a magnet has a net moment or is an antiferromagnet in 158 of 184, missed measured ordered moments by 0.3 μB on average, and gave an order to 10 of 11 that really have none. Its competing phases and elements may have used any of our builds. Put on one zero, their energies agreed within 0.13 meV per atom in nine of ten, but about one magnetic run in fifty ended in another state."}, "notes": ["The moments are spins alone, and a site's is that within a sphere whose radius is about 0.4 of its atom's shortest bond.", "A label such as F2 counts that element's sites, in the structure's order.", "The values with spin–orbit coupling rest on a further run, with no atom moved and the spins started along c. All the others leave it out.", "With a U, an order of the d orbitals can distort a crystal far more than it really does."], "caution": "Some of these results are doubtful; see the notes after them.", "values": {"magnetic_order": "antiferromagnetic", "kind_of_order_is_decided_in_this_method": true, "net_moment_μB_per_formula_unit": 0.0, "site_moments_μB": {"Tl": [0.07, -0.07], "Co": [3.06, -3.06], "F2": [0.09, -0.09], "F1": [0.16, -0.16]}, "with_spin_orbit": {"sizes_of_spin_moments_μB": {"Co": 3.06, "F": 0.11}}, "without_it_on_the_same_k_points": {"sizes_of_spin_moments_μB": {"Co": 3.06, "F": 0.11}}, "list_of_orders": [{"order": "the ground state's order (spins opposed in none of the Co–Co pairs at 4.76 Å, none at 5.51 Å and all at 5.62 Å)", "energy_meV_per_magnetic_atom": -10.7}, {"order": "spins opposed in none of the Co–Co pairs at 4.76 Å, all at 5.51 Å and half at 5.62 Å", "energy_meV_per_magnetic_atom": -0.6}, {"order": "parallel spins", "energy_meV_per_magnetic_atom": 0}, {"order": "spins opposed in all of the Co–Co pairs at 4.76 Å, none at 5.51 Å and none at 5.62 Å", "energy_meV_per_magnetic_atom": 2.0}]}, "structure": {"cell": {"a": 9.793, "b": 5.528, "c": 4.756, "beta": 103.09}, "sites": [["Tl", "4i", 0.3488, 0, 0.32], ["Co", "2a", 0, 0, 0], ["F", "4i", 0.1039, 0, 0.7254], ["F", "8j", 0.1348, 0.2446, 0.1965]], "relaxed_in": "r²SCAN+U (U = 2.3 eV on Co)", "starting_structure": "a calculated one from the Open Quantum Materials Database"}, "ground_state": {"method": "r²SCAN+U", "program": "dft", "energy_above_hull_meV_per_atom": 160}, "notes_on_the_results": {"notes": ["By their coarse meshes of k-points, the list's energies can be several meV off.", "The crystal's relaxation began in space group P-3m1 with 9 atoms in the primitive cell, and didn't keep that symmetry.", "Spins are parallel out to 5.53 Å, and opposed in all of the Co–Co pairs at 5.62 Å and in all at 6.61 Å. The spins form alternating (100) layers, 4.8 Å apart.", "This is the lowest state found from 35 collinear starts. The list's distances and energies, per Co, are from rougher runs with fewer k-points, on one structure close to the final one. With the two compared states relaxed and with the full k-points, this state lies 105 meV per Co below parallel spins. The list leaves out further states, from +4.4 up.", "A start with parallel spins that is relaxed from this order's structure ends 0.9 meV per Co above it. So the larger difference holds a change of structure, and isn't only a coupling of the spins.", "Parallel spins lie far closer to this order in the list, so they have a lower state than the one that was relaxed. The final difference is then too large for a coupling of the spins.", "The electrons with a U may settle in several states, and this is the lowest that a search found in this cell. The orbitals with a U have less symmetry than the starting structure, and the atoms were free to follow.", "The crystal comes out as a metal with its U, which suits insulators: a U favours moments, and an order of charges or orbitals that would open a gap can be missed."]}}